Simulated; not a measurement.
{"material": "amorphous Y₀.₇P₀.₃O₁.₈ on monolayer WSe₂", "family": "amorphous insulators on monolayer channels", "design": {"channel": "WSe2", "host": "Y", "guest": "P", "share": 0.3, "nitrogen": 0}, "what": "one periodic stack of amorphous Y₀.₇P₀.₃O₁.₈ and monolayer WSe₂, with two interfaces", "formula": "W12Y31H8O83P13Se24", "method": "A stack is periodic, with one perfect trigonal prismatic sheet of 12 formula units between the two faces of a film of the insulator. The film was melted and quenched alone by the learned potential PET-MAD, with every mass set to 25 u, and four hydrogens on each face, which extra anions balance (two H₂O in an oxide). Restraints kept it within 21 Å, the anions apart, and each hydrogen on an anion near its face. That potential, with D3's dispersion, laid the sheet on the film and set the stack's height. Then r²SCAN+rVV10 relaxed its atoms for up to about eight steps at Γ, and r²SCAN at one other k-point lined up the sheet and the film's middle by the potentials at their atoms. The insulator's edges are medians over 6 cells of the glass alone, which PET-MAD quenched and r²SCAN relaxed. They are from PBE0 with 1/ε∞ of exact exchange, in one snapshot of PET-MAD's zero-point and 300 K vibrations. The sheet is cut from the 2H crystal, as r²SCAN+rVV10 relaxes that. Its edges are the free sheet's in HSE06, each moved as spin–orbit coupling moves r²SCAN's. The code is our DFT code, but for the crystal, the spin–orbit shifts and the glass's ε∞, which are VASP's.", "check_against_measurements": {"summary": "This method failed its check, against 20 barriers for holes by photoemission on MoS₂ and WS₂ of one or more layers. A change of insulator was 1.31 eV off (root mean square), where 0.5 was allowed and predicting no change gives 1.28. The values were 1.0 eV off, and the worst, one each of TiO₂ and ZnO, 2.5 eV. Three changes of channel on silica were 0.95 eV off, against 0.57. Six conduction edges by internal photoemission were from 0.4 eV too low to 1.4 eV too high. These figures are from before hydrogen was tethered to the anions in the melt. The channel's gap, which the barrier for electrons subtracts, is unchecked, as are the density, the permittivity and the bonds.", "properties": {}}, "caveats": ["The barriers rest on the dipoles of the film's faces, which the potential and the assumed amount of hydrogen set, and the standard errors leave that out. The potential feels no long-range field, and nothing keeps a film unpolarised. So a stack's barriers are for the film's middle, between faces whose own can differ by 2 eV. An insulator that is grown on a sheet may meet it quite differently, and its screening of the sheet's gap isn't included.", "A stack has a gap if r²SCAN gives it over 0.3 eV at its one k-point. The others are averaged in, and the mean is unsound if they are the majority.", "By our own rule, a cell is partly crystallised if its cations' strongest Bragg peak is over half a perfect crystal's. Glassy ones have 0.15 to 0.4 of it, and some lie between.", "The hybrid's gaps of these glasses can miss those of real films by about 2 eV either way. Silica's is 9.9 eV against a measured 8.9 (Afanas'ev and Stesmans, 2000).", "The quick quench leaves defects in some films, such as molecules of water, or silicon with under four anions."], "this_stack": {"electron_barrier_ev": 3.301, "hole_barrier_ev": 1.996, "r2scan_gap_at_one_k_point_ev": 0.071}, "mean_of_all_stacks": {"electron_barrier_ev": 3.003, "hole_barrier_ev": 2.295, "percent_with_a_gap": 81.25}, "partly_crystallised": false, "strongest_bragg_peak_of_the_cations": 0.189, "closest_pair_across_without_hydrogen": {"atoms": "Se–O", "angstrom": 2.94}, "hydrogens_on_no_anion": 0, "oxygens_with_two_or_more_hydrogens": 1, "quench_ps": 14.7, "structure_from_learned_potential": {"lattice_angstrom": [[11.424, 0.0, 0.0], [-5.712, 9.894, 0.0], [0.0, 0.0, 25.556]], "sites_fractional": [["W", 0.173, 0.6582, 0.0666], ["Se", 0.8398, 0.3238, 0.0019], ["Se", 0.8385, 0.3237, 0.1319], ["W", 0.3397, 0.9917, 0.067], ["Se", 0.0065, 0.6584, 0.0016], ["Se", 0.0063, 0.6588, 0.1315], ["W", 0.1726, 0.1567, 0.0681], ["Se", 0.8411, 0.8258, 0.0008], ["Se", 0.8369, 0.8227, 0.1309], ["W", 0.3394, 0.4908, 0.0664], ["Se", 0.0074, 0.1579, 0.0029], ["Se", 0.0044, 0.1563, 0.1326], ["W", 0.5044, 0.823, 0.0664], ["Se", 0.1719, 0.4903, 0.0018], ["Se", 0.1741, 0.4923, 0.1318], ["W", 0.5067, 0.3245, 0.0666], ["Se", 0.1739, 0.9922, 0.0028], ["Se", 0.1724, 0.9898, 0.1326], ["W", 0.6735, 0.6571, 0.0653], ["Se", 0.3375, 0.3221, 0.0025], ["Se", 0.3407, 0.3257, 0.1322], ["W", 0.8389, 0.9902, 0.0669], ["Se", 0.506, 0.6568, 0.0008], ["Se", 0.5071, 0.6574, 0.1303], ["W", 0.6719, 0.1581, 0.0668], ["Se", 0.339, 0.8251, 0.0015], ["Se", 0.3396, 0.8245, 0.1316], ["W", 0.84, 0.4911, 0.0669], ["Se", 0.5061, 0.1577, 0.0015], ["Se", 0.5062, 0.1587, 0.1317], ["W", 0.006, 0.8252, 0.0667], ["Se", 0.6742, 0.4899, 0.0013], ["Se", 0.6731, 0.4919, 0.1314], ["W", 0.0061, 0.3244, 0.0674], ["Se", 0.6717, 0.9909, 0.0022], ["Se", 0.6705, 0.9895, 0.1315], ["O", 0.667, 0.8092, 0.3097], ["Y", 0.2699, 0.3075, 0.7361], ["O", 0.032, 0.6256, 0.5341], ["Y", 0.8832, 0.9666, 0.2983], ["O", 0.7834, 0.0256, 0.4438], ["O", 0.448, 0.751, 0.2248], ["Y", 0.0135, 0.0614, 0.8341], ["O", 0.4475, 0.9714, 0.6761], ["Y", 0.1868, 0.8712, 0.5399], ["Y", 0.5717, 0.9167, 0.275], ["O", 0.091, 0.1607, 0.3319], ["O", 0.2782, 0.1413, 0.6926], ["Y", 0.0183, 0.3371, 0.6558], ["O", 0.7052, 0.4245, 0.7398], ["P", 0.3552, 0.7494, 0.3895], ["O", 0.409, 0.6505, 0.3943], ["Y", 0.638, 0.8516, 0.849], ["Y", 0.3575, 0.4677, 0.855], ["O", 0.8377, 0.0078, 0.8929], ["Y", 0.5837, 0.6375, 0.3608], ["O", 0.3911, 0.3277, 0.8032], ["O", 0.5445, 0.9951, 0.876], ["O", 0.951, 0.2566, 0.3719], ["Y", 0.8485, 0.964, 0.7177], ["Y", 0.9045, 0.2579, 0.4584], ["O", 0.4568, 0.4619, 0.3075], ["Y", 0.825, 0.456, 0.559], ["O", 0.7288, 0.3906, 0.6452], ["O", 0.8728, 0.3502, 0.7102], ["O", 0.756, 0.5707, 0.5066], ["O", 0.0958, 0.9536, 0.893], ["O", 0.1751, 0.1069, 0.5472], ["O", 0.1526, 0.8522, 0.6307], ["O", 0.4524, 0.1999, 0.3135], ["O", 0.9083, 0.6559, 0.6436], ["Y", 0.4832, 0.8324, 0.5184], ["O", 0.1369, 0.8304, 0.4614], ["O", 0.1794, 0.5346, 0.6311], ["Y", 0.8069, 0.0891, 0.5745], ["Y", 0.7511, 0.7396, 0.5403], ["O", 0.675, 0.8803, 0.5536], ["O", 0.6698, 0.7678, 0.4423], ["O", 0.9398, 0.8643, 0.2373], ["Y", 0.1306, 0.1102, 0.6355], ["O", 0.1905, 0.8056, 0.8554], ["O", 0.9953, 0.9, 0.678], ["Y", 0.3919, 0.5133, 0.6209], ["O", 0.3786, 0.6135, 0.518], ["O", 0.5585, 0.1845, 0.4464], ["O", 0.4123, 0.8529, 0.4359], ["O", 0.3481, 0.0469, 0.8803], ["P", 0.1974, 0.9416, 0.8586], ["O", 0.3674, 0.663, 0.883], ["O", 0.234, 0.3515, 0.5389], ["O", 0.2029, 0.3206, 0.6536], ["O", 0.4412, 0.0298, 0.5232], ["O", 0.623, 0.1351, 0.3293], ["P", 0.8034, 0.9051, 0.4369], ["P", 0.1452, 0.2057, 0.5163], ["Y", 0.5932, 0.4202, 0.8203], ["O", 0.6208, 0.1919, 0.7077], ["O", 0.6923, 0.1368, 0.5115], ["O", 0.4148, 0.8459, 0.3418], ["Y", 0.0307, 0.605, 0.4461], ["Y", 0.3309, 0.2726, 0.3586], ["P", 0.5553, 0.1765, 0.2831], ["O", 0.6761, 0.003, 0.7058], ["O", 0.4619, 0.4251, 0.4195], ["O", 0.0627, 0.9, 0.3187], ["O", 0.9648, 0.8468, 0.5818], ["P", 0.5695, 0.1581, 0.5063], ["Y", 0.0708, 0.9265, 0.4076], ["O", 0.8368, 0.4051, 0.4653], ["O", 0.4686, 0.4733, 0.6946], ["O", 0.4866, 0.0532, 0.2477], ["O", 0.8859, 0.4721, 0.3482], ["O", 0.9446, 0.6925, 0.3895], ["O", 0.5744, 0.6138, 0.8242], ["O", 0.2807, 0.0769, 0.3932], ["O", 0.1775, 0.2151, 0.4577], ["O", 0.6093, 0.5877, 0.5964], ["O", 0.5821, 0.2305, 0.8555], ["O", 0.5995, 0.2917, 0.5318], ["O", 0.4444, 0.0346, 0.7942], ["Y", 0.303, 0.4622, 0.4543], ["Y", 0.6839, 0.5642, 0.6707], ["Y", 0.1599, 0.5382, 0.5484], ["O", 0.9347, 0.1107, 0.6413], ["O", 0.5077, 0.4218, 0.9005], ["O", 0.718, 0.7435, 0.708], ["O", 0.1012, 0.4513, 0.4665], ["P", 0.6012, 0.0592, 0.6765], ["Y", 0.6469, 0.421, 0.4511], ["O", 0.814, 0.9269, 0.7999], ["Y", 0.2956, 0.9888, 0.7334], ["P", 0.8531, 0.5856, 0.3492], ["O", 0.6562, 0.1062, 0.6219], ["O", 0.7948, 0.0819, 0.2693], ["Y", 0.8475, 0.2894, 0.2947], ["P", 0.0196, 0.8095, 0.2687], ["O", 0.4955, 0.8098, 0.7883], ["Y", 0.4387, 0.0384, 0.3856], ["O", 0.2115, 0.3851, 0.3711], ["O", 0.6709, 0.301, 0.2577], ["O", 0.4402, 0.6924, 0.663], ["O", 0.1438, 0.2774, 0.8711], ["P", 0.9994, 0.8065, 0.6356], ["Y", 0.2882, 0.7124, 0.8038], ["P", 0.0825, 0.291, 0.341], ["O", 0.87, 0.9137, 0.3828], ["O", 0.9825, 0.4879, 0.2403], ["O", 0.9943, 0.1665, 0.5217], ["Y", 0.2899, 0.7476, 0.6554], ["O", 0.178, 0.9918, 0.8044], ["O", 0.937, 0.3457, 0.5774], ["O", 0.7071, 0.5303, 0.3699], ["O", 0.9057, 0.9002, 0.4754], ["O", 0.2035, 0.6744, 0.3885], ["O", 0.8651, 0.653, 0.2954], ["O", 0.3013, 0.7756, 0.5652], ["O", 0.0504, 0.1443, 0.7524], ["P", 0.7393, 0.3436, 0.7005], ["Y", 0.5144, 0.6654, 0.7399], ["P", 0.4905, 0.0782, 0.8503], ["O", 0.2948, 0.5208, 0.7796], ["O", 0.226, 0.7719, 0.733], ["O", 0.0688, 0.3488, 0.2892], ["H", 0.0689, 0.5037, 0.2536], ["H", 0.4318, 0.6634, 0.2353], ["H", 0.5076, 0.4483, 0.2805], ["H", 0.9805, 0.5706, 0.2467], ["H", 0.4735, 0.3298, 0.9119], ["H", 0.8451, 0.0447, 0.9272], ["H", 0.342, 0.6939, 0.9137], ["H", 0.083, 0.2933, 0.892]]}, "structure_after_r2scan": {"lattice_angstrom": [[11.424, 0.0, 0.0], [-5.712, 9.894, 0.0], [0.0, 0.0, 25.556]], "sites_fractional": [["W", 0.1691, 0.6351, 0.0672], ["Se", 0.8346, 0.3027, 0.0013], ["Se", 0.8331, 0.301, 0.132], ["W", 0.338, 0.9729, 0.0669], ["Se", 0.0029, 0.637, 0.0016], ["Se", 0.0027, 0.6387, 0.132], ["W", 0.1682, 0.1331, 0.0671], ["Se", 0.8351, 0.804, 0.0], ["Se", 0.8314, 0.8015, 0.1308], ["W", 0.3374, 0.4711, 0.0662], ["Se", 0.004, 0.1368, 0.0011], ["Se", 0.0016, 0.1356, 0.1324], ["W", 0.4982, 0.8014, 0.0668], ["Se", 0.1681, 0.4692, 0.0014], ["Se", 0.1693, 0.4684, 0.1322], ["W", 0.5006, 0.303, 0.066], ["Se", 0.1693, 0.9687, 0.0014], ["Se", 0.1685, 0.9681, 0.1327], ["W", 0.6685, 0.6329, 0.0651], ["Se", 0.3328, 0.3012, 0.0012], ["Se", 0.3352, 0.3031, 0.1319], ["W", 0.8364, 0.9714, 0.066], ["Se", 0.5026, 0.6364, 0.0005], ["Se", 0.5037, 0.6366, 0.1314], ["W", 0.667, 0.1336, 0.0661], ["Se", 0.3332, 0.8034, 0.0016], ["Se", 0.3351, 0.8041, 0.1327], ["W", 0.837, 0.4711, 0.0672], ["Se", 0.5024, 0.1369, 0.0004], ["Se", 0.5036, 0.1388, 0.132], ["W", 0.9997, 0.8038, 0.0666], ["Se", 0.6697, 0.4674, 0.0005], ["Se", 0.6679, 0.469, 0.132], ["W", 0.0001, 0.3019, 0.0668], ["Se", 0.6665, 0.967, 0.001], ["Se", 0.667, 0.9677, 0.1318], ["O", 0.6628, 0.8029, 0.3108], ["Y", 0.2883, 0.3298, 0.7304], ["O", 0.0162, 0.6101, 0.536], ["Y", 0.8746, 0.9621, 0.3011], ["O", 0.778, 0.0137, 0.4443], ["O", 0.4431, 0.7444, 0.2273], ["Y", 0.0327, 0.1181, 0.8307], ["O", 0.4468, 0.9805, 0.6731], ["Y", 0.1406, 0.8352, 0.5444], ["Y", 0.5586, 0.9085, 0.2792], ["O", 0.0875, 0.1525, 0.329], ["O", 0.2925, 0.1681, 0.6878], ["Y", 0.0222, 0.3369, 0.6669], ["O", 0.6996, 0.4322, 0.7394], ["P", 0.3456, 0.7216, 0.3931], ["O", 0.3989, 0.623, 0.3972], ["Y", 0.672, 0.8646, 0.846], ["Y", 0.3694, 0.5104, 0.8521], ["O", 0.8483, 0.0533, 0.8882], ["Y", 0.5795, 0.631, 0.3606], ["O", 0.3914, 0.3592, 0.8034], ["O", 0.5255, 0.014, 0.8812], ["O", 0.9411, 0.236, 0.3732], ["Y", 0.8605, 0.9896, 0.7156], ["Y", 0.9088, 0.2514, 0.4588], ["O", 0.4447, 0.4626, 0.3078], ["Y", 0.8106, 0.4301, 0.5566], ["O", 0.7415, 0.4129, 0.6453], ["O", 0.8637, 0.3501, 0.7134], ["O", 0.7445, 0.5586, 0.508], ["O", 0.106, 0.0093, 0.8896], ["O", 0.1419, 0.0526, 0.5431], ["O", 0.1583, 0.8684, 0.6365], ["O", 0.437, 0.2148, 0.2931], ["O", 0.933, 0.686, 0.6756], ["Y", 0.4663, 0.813, 0.5277], ["O", 0.1421, 0.8263, 0.4619], ["O", 0.1541, 0.5411, 0.642], ["Y", 0.8067, 0.0885, 0.5785], ["Y", 0.7489, 0.7342, 0.5414], ["O", 0.6703, 0.8775, 0.5547], ["O", 0.6664, 0.7563, 0.4408], ["O", 0.9334, 0.8582, 0.2389], ["Y", 0.1492, 0.1354, 0.628], ["O", 0.1986, 0.8548, 0.8564], ["O", 0.0166, 0.9407, 0.6795], ["Y", 0.4125, 0.5336, 0.6187], ["O", 0.3681, 0.587, 0.5316], ["O", 0.5947, 0.1912, 0.4402], ["O", 0.3898, 0.8084, 0.4441], ["O", 0.3549, 0.0983, 0.8776], ["P", 0.2047, 0.9902, 0.8562], ["O", 0.4262, 0.7199, 0.8845], ["O", 0.236, 0.2973, 0.5278], ["O", 0.2206, 0.3455, 0.646], ["O", 0.4689, 0.0205, 0.5089], ["O", 0.581, 0.1216, 0.3319], ["P", 0.7999, 0.8942, 0.4377], ["P", 0.1242, 0.1562, 0.5093], ["Y", 0.5965, 0.4464, 0.8188], ["O", 0.613, 0.2037, 0.7015], ["O", 0.7248, 0.1662, 0.514], ["O", 0.4193, 0.8309, 0.3503], ["Y", 0.0359, 0.5975, 0.4471], ["Y", 0.3306, 0.2628, 0.3547], ["P", 0.5339, 0.1647, 0.2795], ["O", 0.6875, 0.0269, 0.6937], ["O", 0.4567, 0.4082, 0.4193], ["O", 0.0633, 0.8935, 0.32], ["O", 0.9426, 0.8096, 0.5929], ["P", 0.5905, 0.1602, 0.5003], ["Y", 0.0789, 0.9302, 0.4097], ["O", 0.8443, 0.4063, 0.4635], ["O", 0.4832, 0.5026, 0.698], ["O", 0.4736, 0.0374, 0.2454], ["O", 0.8831, 0.4659, 0.3464], ["O", 0.9484, 0.6866, 0.3903], ["O", 0.5953, 0.6425, 0.8198], ["O", 0.2947, 0.0689, 0.3884], ["O", 0.1364, 0.1412, 0.4505], ["O", 0.6212, 0.5932, 0.6003], ["O", 0.5918, 0.256, 0.8501], ["O", 0.5894, 0.2803, 0.5262], ["O", 0.4395, 0.0452, 0.7961], ["Y", 0.3034, 0.4483, 0.4603], ["Y", 0.6998, 0.5889, 0.6759], ["Y", 0.1433, 0.5246, 0.5581], ["O", 0.9494, 0.1217, 0.6399], ["O", 0.5104, 0.4507, 0.8997], ["O", 0.7264, 0.7749, 0.7045], ["O", 0.1059, 0.4437, 0.4729], ["P", 0.5986, 0.0746, 0.669], ["Y", 0.6488, 0.4185, 0.4482], ["O", 0.8525, 0.9541, 0.798], ["Y", 0.3019, 0.0124, 0.7305], ["P", 0.8571, 0.5829, 0.3498], ["O", 0.6443, 0.1207, 0.6132], ["O", 0.7795, 0.0716, 0.2743], ["Y", 0.8341, 0.2764, 0.2978], ["P", 0.0102, 0.8035, 0.2712], ["O", 0.5458, 0.8628, 0.7872], ["Y", 0.435, 0.01, 0.4016], ["O", 0.2001, 0.3628, 0.3779], ["O", 0.6661, 0.2791, 0.2561], ["O", 0.4412, 0.7105, 0.6571], ["O", 0.154, 0.3327, 0.8699], ["P", 0.0064, 0.82, 0.6486], ["Y", 0.3401, 0.7911, 0.8108], ["P", 0.0766, 0.2794, 0.3432], ["O", 0.8715, 0.9058, 0.3843], ["O", 0.9624, 0.4594, 0.2366], ["O", 0.9869, 0.1484, 0.5214], ["Y", 0.2773, 0.7505, 0.6605], ["O", 0.1894, 0.0378, 0.8006], ["O", 0.9393, 0.3406, 0.5835], ["O", 0.7097, 0.5321, 0.3671], ["O", 0.8987, 0.8857, 0.4774], ["O", 0.1951, 0.6499, 0.3856], ["O", 0.8742, 0.6541, 0.2948], ["O", 0.2816, 0.7666, 0.5686], ["O", 0.0619, 0.2044, 0.7462], ["P", 0.738, 0.3547, 0.7001], ["Y", 0.5209, 0.6999, 0.7357], ["P", 0.4904, 0.1056, 0.851], ["O", 0.3234, 0.59, 0.7834], ["O", 0.2463, 0.8031, 0.7392], ["O", 0.064, 0.3472, 0.294], ["H", 0.0501, 0.4827, 0.2517], ["H", 0.4261, 0.6558, 0.237], ["H", 0.4823, 0.4432, 0.2775], ["H", 0.952, 0.538, 0.2411], ["H", 0.4643, 0.3555, 0.9082], ["H", 0.8332, 0.1077, 0.913], ["H", 0.4134, 0.7652, 0.9138], ["H", 0.094, 0.3555, 0.888]]}, "definitions": "The barrier for holes is the channel's valence edge less the insulator's, and that for electrons is the insulator's conduction edge less the channel's. By our own rule, the glass's valence edge passes over one filled level for every 20 anions, which in oxides usually puts it 0.2 to 0.7 eV under the highest, and with nitrogen can put it further. Its conduction edge passes over up to as many empty levels that are spread over fewer than ten atoms.", "run_times": ["r²SCAN and HSE06 on the channel in our DFT code, 2 runs (3 to 12 atoms): 24 to 45 s each on 16 vCPUs (AMD EPYC, Intel Xeon).", "melt, quench and vibrations of the glass with PET-MAD, 6 runs (101 atoms): 1,452 to 2,289 s each on 4 vCPUs (AMD EPYC).", "r²SCAN relaxation of the glass in our DFT code, 6 runs (101 atoms): 129 to 437 s each on 16 vCPUs (AMD EPYC).", "levels of the glass in our DFT code, once with HSE06 and twice with dielectric-dependent PBE0, 6 runs (101 atoms): 184 to 382 s each on 16 vCPUs (AMD EPYC).", "melt and quench of the film with PET-MAD, 16 runs (135 atoms): 2,142 to 3,860 s each on 4 vCPUs (AMD EPYC).", "relaxation of the sheet on the film with PET-MAD and D3, 16 runs (171 atoms): 523 to 756 s each on 4 vCPUs (AMD EPYC).", "r²SCAN+rVV10 relaxation of the stack in our DFT code, 16 runs (171 atoms): 76 to 296 s each on 16 vCPUs (AMD EPYC, Intel Xeon)."]}